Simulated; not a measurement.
{"formula": "Sr2Cu3AuGe4", "space_group": "P-4m2", "property": "relaxed structure and formation energy", "method": {"name": "r²SCAN", "program": "dft", "known_error": "On alloys and other crystals with few anions or none in our tests, it missed measured formation enthalpies by 0.05 eV per atom and volumes by 1.5% on average. Its competing phases and elements may have used any of our builds. Put on one zero, their energies agreed within 0.13 meV per atom in nine of ten, but about one magnetic run in fifty ended in another state."}, "notes": ["A learned potential took the relaxation's first steps, and DFT finished it. No distortion of lower symmetry was looked for, except any that an order of spins or orbitals brings, so the crystal may be unstable against one.", "The values with spin–orbit coupling rest on a further run, with no atom moved. All the others leave it out.", "The hull is built from a list of measured and predicted phases of these elements, in the same method. Most of those were relaxed by a learned potential and then loosely by DFT, which in a few left the potential's cell as it was.", "In our tests the cohesive energies of 22 transition metals missed by 0.4 eV per atom on average, and a compound carries its elements' errors in proportion.", "The states at the Fermi level are averaged over about 0.1 eV.", "A label such as Cu1 counts that element's sites, in the structure's order.", "The formation energy is relative to fcc Sr (ferromagnetic in r²SCAN, unlike the real metal; the moments lower that metal by about 8 meV per Sr atom), fcc Cu, fcc Au and diamond Ge.", "Our list of phases has no other structure of this formula, so none was compared."], "structure": {"cell": {"a": 4.309, "c": 10.298}, "sites": [["Sr", "2g", 0, 0.5, 0.2516], ["Cu", "1a", 0, 0, 0], ["Cu", "2g", 0, 0.5, 0.6239], ["Au", "1b", 0.5, 0.5, 0], ["Ge", "1c", 0.5, 0.5, 0.5], ["Ge", "1d", 0, 0, 0.5], ["Ge", "2g", 0, 0.5, 0.8631]], "relaxed_in": "r²SCAN", "before_relaxation": {"source": "a calculated one from the Alexandria database", "space_group": "P-4m2", "cell": {"a": 4.342, "c": 10.459}, "sites": [["Sr", "2g", 0, 0.5, 0.2509], ["Cu", "1a", 0, 0, 0], ["Cu", "2g", 0, 0.5, 0.6247], ["Au", "1b", 0.5, 0.5, 0], ["Ge", "1c", 0.5, 0.5, 0.5], ["Ge", "1d", 0, 0, 0.5], ["Ge", "2g", 0, 0.5, 0.8619]]}}, "values": {"formation_energy_eV_per_atom": -0.39, "energy_above_hull_meV_per_atom": 53, "cohesive_energy_eV_per_atom": 3.81, "band_gap_eV": 0.0, "states_at_fermi_level_per_eV_per_atom": 0.38, "unenhanced_sommerfeld_coefficient_mJ_per_K2_per_mol_of_atoms": 0.91, "density_g_per_cm3": 7.41, "volume_Å3_per_atom": 19.12, "magnetic_order": "none", "formation_energy_with_spin_orbit_eV_per_atom": -0.396, "band_gap_with_spin_orbit_eV": 0.0, "states_at_fermi_level_with_spin_orbit_per_eV_per_atom": 0.38, "dimensions_of_bonding": 3, "is_polar": false, "nearest_neighbours_Å": {"Cu–Ge": 2.46, "Au–Ge": 2.57, "Sr–Ge": 3.27}, "neighbours": {"Sr": "8 Ge (4 at 3.27 and 4 at 3.34 Å), 6 Cu (4 at 3.31 and 2 at 3.37 Å) and 2 Au at 3.37 Å [1 more Ge at 4.00 Å]", "Cu1": "4 Ge at 2.57 Å, 4 Au at 3.05 Å and 4 Sr at 3.37 Å", "Cu2": "5 Ge (1 at 2.46 and 4 at 2.50 Å) and 4 Sr at 3.31 Å", "Au": "4 Ge at 2.57 Å, 4 Cu at 3.05 Å and 4 Sr at 3.37 Å", "Ge1 and Ge2": "4 Cu at 2.50 Å, 4 Ge at 3.05 Å and 4 Sr at 3.34 Å", "Ge3": "3 Cu (1 at 2.46 and 2 at 2.57 Å), 2 Au at 2.57 Å and 4 Sr at 3.27 Å"}, "shortest_distances_of_other_pairs_Å": {"Cu–Cu": 3.97}, "lowest_mixture_of_other_formulas": [{"formula": "Sr2AuGe3", "space_group": "Fmmm", "share_of_atoms": 0.467, "formation_energy_eV_per_atom": -0.722, "structure_is_from": "OQMD"}, {"formula": "SrCu9Ge4", "space_group": "I4/mcm", "share_of_atoms": 0.467, "formation_energy_eV_per_atom": -0.168, "structure_is_from": "the Materials Project"}, {"formula": "SrAu2Ge2", "space_group": "I4/mmm", "share_of_atoms": 0.056, "formation_energy_eV_per_atom": -0.514, "structure_is_from": "the Materials Project"}, {"formula": "Ge", "share_of_atoms": 0.011}], "energy_above_that_mixture_meV_per_atom": 53}, "notes_on_the_results": {"notes": ["No lower state came from starting with parallel spins."]}, "run_times": {"relaxation_and_ground_state": ["The learned potential PET-MAD, first guess at the structure, which DFT may not use (10 atoms): 12 s on 4 vCPUs (AMD EPYC).", "r²SCAN single point, 5 runs (10 atoms): from 14 s (192 k-points, light settings) to 32 s (486 k-points) on 4 vCPUs (AMD EPYC), summing to 1.9 min.", "r²SCAN relaxation (10 atoms, 196 k-points, 5 steps): 34 s on 4 vCPUs (AMD EPYC).", "r²SCAN relaxation (10 atoms, 486 k-points, 4 steps): 14 s on 16 vCPUs (AMD EPYC).", "r²SCAN single point with band energies (10 atoms, 256 k-points, bands at 126 k-points): 17 s on 16 vCPUs (AMD EPYC).", "r²SCAN single point with density of states (10 atoms, 147 k-points, 1,176-point k-mesh for the density of states): 15 s on 16 vCPUs (AMD EPYC).", "r²SCAN+SOC single point with density of states (10 atoms, 147 k-points, 1,176-point k-mesh for the density of states): 48 s on 16 vCPUs (AMD EPYC).", "Together these used 36 vCPU-minutes."]}}